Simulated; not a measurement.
{"formula": "AgZnF5", "space_group": "C2/c", "property": "relaxed structure and formation energy", "method": {"name": "r²SCAN", "program": "dft", "known_error": "On oxides and halides in our tests, it missed measured formation enthalpies by 0.07 eV per atom and volumes by 1% on average. Its competing phases and elements may have used any of our builds. Put on one zero, their energies agreed within 0.13 meV per atom in nine of ten, but about one magnetic run in fifty ended in another state."}, "notes": ["The hull is built from a list of measured and predicted phases of these elements, in the same method. Most of those were relaxed by a learned potential and then loosely by DFT, which in a few left the potential's cell as it was.", "In our tests the cohesive energies of 22 transition metals missed by 0.4 eV per atom on average, and a compound carries its elements' errors in proportion.", "A label such as F1 counts that element's sites, in the structure's order.", "The formation energy is relative to fcc Ag, hcp Zn and F₂ molecules."], "caution": "Some of these results are doubtful; see the notes after them.", "structure": {"cell": {"a": 8.927, "b": 6.127, "c": 8.518, "beta": 119.87}, "sites": [["Ag", "4a", 0, 0, 0], ["Zn", "4e", 0, 0.5062, 0.25], ["F", "4e", 0, 0.8089, 0.25], ["F", "8f", 0.0325, 0.3041, 0.4412], ["F", "8f", 0.2536, 0.4766, 0.841]], "relaxed_in": "r²SCAN", "before_relaxation": {"source": "a calculated one from the Alexandria database", "space_group": "C2/c", "cell": {"a": 8.412, "b": 7.454, "c": 8.287, "beta": 120.11}, "sites": [["Ag", "4a", 0, 0, 0], ["Zn", "4e", 0, 0.403, 0.25], ["F", "4e", 0, 0.9689, 0.25], ["F", "8f", 0.0413, 0.2769, 0.4718], ["F", "8f", 0.2167, 0.4491, 0.8471]]}}, "values": {"formation_energy_eV_per_atom": -1.708, "energy_above_hull_meV_per_atom": 77, "cohesive_energy_eV_per_atom": 2.96, "band_gap_eV": 0.23, "gap_is_direct": false, "least_direct_gap_eV": 0.53, "density_g_per_cm3": 4.41, "volume_Å3_per_atom": 14.43, "magnetic_order": "none", "dimensions_of_bonding": 3, "is_polar": false, "nearest_neighbours_Å": {"Zn–F": 1.86, "Ag–F": 1.93}, "neighbours": {"Ag": "6 F (2 at 1.93, 2 at 1.99 and 2 at 2.43 Å) [AgF₆ octahedron, uneven bonds, angles 80 to 100°]", "Zn": "5 F (1 at 1.86, 2 at 1.95 and 2 at 2.00 Å) [distorted ZnF₅ trigonal bipyramid]", "F1": "1 Zn at 1.86 Å and 2 Ag at 2.43 Å", "F2": "1 Zn at 1.95 Å and 1 Ag at 1.99 Å (Zn–F–Ag 146°)", "F3": "1 Ag at 1.93 Å and 1 Zn at 2.00 Å (Ag–F–Zn 161°)"}, "shortest_distances_of_other_pairs_Å": {"Ag–Zn": 3.7}, "lowest_mixture_of_other_formulas": [{"formula": "Ag2ZnF8", "space_group": "P2_1/c", "share_of_atoms": 0.786, "formation_energy_eV_per_atom": -1.566, "structure_is_by_analogy": true}, {"formula": "ZnF2", "space_group": "P4_2/mnm", "share_of_atoms": 0.214, "formation_energy_eV_per_atom": -2.591, "structure_is_from": "the Materials Project"}], "energy_above_that_mixture_meV_per_atom": 77}, "notes_on_the_results": {"notes": ["DFT reaches this structure both by itself and after a learned potential has taken the relaxation's first steps. No distortion of lower symmetry was looked for, except any that an order of spins or orbitals brings, so the crystal may be unstable against one.", "With a gap as narrow as this crystal's, r²SCAN can put the wrong valley lowest, as it does in Ge.", "The crystal's relaxation moved far from the starting structure.", "Through its 6 F, Ag shares corners with 2 Ag (Ag–F–Ag 122°) and 6 Zn. Through its 5 F, Zn shares corners with 6 Ag.", "Another structure of this formula, one from the Materials Project in space group P-1, lies 10 meV per atom below the crystal. That structure has a formation energy of −1.719 eV per atom and 13.6 Å³ per atom, and is listed with 14 atoms in its primitive cell. On its own mesh of k-points, that structure's gap is 0.3 eV in r²SCAN (a full calculation, which looks between those k-points, may find it up to 1 eV narrower, or closed).", "No lower state came from starting with parallel or opposed spins.", "The band gap is indirect, from the zone-boundary point k = (0.5, 0.5, 0) to the zone-boundary point k = (1, 0, 0). The least direct gap lies at the zone-boundary point k = (0.5, 0.5, 0). Here k is in the reciprocal axes of the conventional cell.", "In r²SCAN, a gap as narrow as this crystal's is often half the real one, or less."]}, "run_times": {"relaxation_and_ground_state": ["The learned potential PET-MAD, first guess at the structure, which DFT may not use (14 atoms): 12 s on 4 vCPUs (AMD EPYC).", "r²SCAN single point, 7 runs (14 atoms): from 7 s (96 k-points, light settings) to 17 s (180 k-points) on 4 vCPUs, summing to 73 s.", "r²SCAN single point, 49 runs: from 5 s (14 atoms, 128 k-points, spin-polarised, light settings) to 72 s (56 atoms, 48 k-points, spin-polarised, light settings) on 16 vCPUs, summing to 11 min.", "r²SCAN relaxation, 11 runs: from 4 s (14 atoms, 96 k-points, 2 steps) to 2.6 min (14 atoms, 245 k-points, spin-polarised, 12 steps) on 16 vCPUs, summing to 6.9 min.", "r²SCAN single point with band energies (14 atoms, 120 k-points, bands at 180 k-points): 7 s on 16 vCPUs (AMD EPYC).", "r²SCAN single point with band energies, 2 runs (14 atoms, 120 k-points): 13 s (bands at 29 k-points) and 13 s (bands at 30 k-points) on 4 vCPUs (Intel Xeon).", "Together these used 4.9 vCPU-hours."]}}